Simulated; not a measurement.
{"formula": "Y7Pd2Te2", "space_group": "Imm2", "property": "electric field gradients and quadrupole couplings", "method": {"name": "r²SCAN", "program": "our DFT code", "known_error": "In our tests on 74 crystals, none a known magnet or with a U, 83 quadrupole couplings lay typically 10% from the measured ones, but small ones can be far off, and in four salts with nearly degenerate d orbitals Fe's Mössbauer splittings were mostly 1.6 to 3 times too large."}, "notes": ["The gradients are for atoms at rest. Vzz is the tensor's principal value of largest size. A coupling is the size of eQVzz/h, for the isotope's tabulated quadrupole moment Q (Stone, IAEA, INDC(NDS)-0833, 2021). A site's number counts its element's sites in the structure's order.", "Spin–orbit coupling is left out, which can move the gradients at and beside Te. In our tests it moved some heavy elements' by next to nothing, and Bi's in Bi₂Se₃ by over half.", "The gradient at Pd is what is left of large parts that cancel. In our repeats of gradients over 0.3 × 10²¹ V/m² that passed our other checks, our DFT code's and VASP's sizes differed by over a quarter at 3 of 36 sites of Pd and 12 of 55 of Pt.", "The gradients are those of the magnetic state, whose order, uneven filling of the orbitals or slight distortion can give a site a gradient or an asymmetry that the structure's symmetry forbids. Where it makes a site's atoms differ, the largest is given. An NQR line leaves out the hyperfine field of that order, which would split it."], "caution": "Some of these results are doubtful; see the notes after them.", "structure": {"cell": {"a": 3.961, "b": 15.733, "c": 9.77}, "sites": [["Y", "2a", 0, 0, 0], ["Y", "4d", 0, 0.1267, 0.4147], ["Y", "4d", 0, 0.3148, 0.6203], ["Y", "4d", 0, 0.3573, 0.2663], ["Pd", "4d", 0, 0.2391, 0.9267], ["Te", "2a", 0, 0, 0.663], ["Te", "2b", 0, 0.5, 0.7589]], "relaxed_in": "r²SCAN", "starting_structure": "a calculated one, made by putting other elements into a structure from the Materials Project or the Crystallography Open Database and relaxing it with the learned potential PET-OMat"}, "values": {"sites": {"Y1": {"Vzz_1e21_V_per_m2": 5.91, "asymmetry": 0.11}, "Y2": {"Vzz_1e21_V_per_m2": 3.68, "asymmetry": 0.92}, "Y3": {"Vzz_1e21_V_per_m2": 5.15, "asymmetry": 0.1}, "Y4": {"Vzz_1e21_V_per_m2": 1.32, "asymmetry": 0.05}, "Pd": {"Vzz_1e21_V_per_m2": 11.5, "asymmetry": 0.29, "Vzz_axis": "along a", "isotope": "105Pd", "quadrupole_coupling_size_MHz": 184, "highest_NQR_line_MHz": 54.3}, "Te1": {"Vzz_1e21_V_per_m2": -10.2, "asymmetry": 0.2}, "Te2": {"Vzz_1e21_V_per_m2": -4.45, "asymmetry": 0.33}}}, "ground_state": {"method": "r²SCAN", "program": "our DFT code", "energy_above_hull_meV_per_atom": 0, "magnetic_order": "ferromagnetic", "kind_of_order_is_decided_in_this_method": false}, "notes_on_the_results": {"notes": ["By Löwdin's projections, Pd's d orbitals hold 9.25 electrons, and dxy + dx²−y² − (dxz + dyz)/2 − dz² is +0.04, with z along the axis of Vzz. These counts move charge from anions to cations, so they compare only between sites with like neighbours, and to about 0.03 electron. A positive imbalance makes Vzz more positive, but uneven p orbitals, which aren't counted, often outweigh it.", "At Y1, Y2, Y3, Y4, Te1 and Te2, a coarser mesh of k-points may change the gradient by up to a quarter, or by 0.04 × 10²¹ V/m² where it is small.", "Where the asymmetry is near 1, Vzz's sign and axis say little.", "The remaining notes are on the crystal's structure and ground state.", "The magnetic order is undecided, since the lowest states are too close to rank with confidence. DFT often gives a metal weak moments that the real one lacks, so this one's may not be real."]}, "run_times": {"this_property": ["Our DFT code, r²SCAN single point with electric field gradients, 2 runs (11 atoms, spin-polarised): 78 s (320 k-points) and 2.9 min (640 k-points) on 16 vCPUs (AMD EPYC).", "Our DFT code, r²SCAN single point (11 atoms, 320 k-points, spin-polarised): 92 s on 16 vCPUs (AMD EPYC).", "Together these used 92 vCPU-minutes."]}}